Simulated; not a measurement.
{"formula": "SrMgP3O2N5", "space_group": "P2_1/c", "property": "point defect", "of": {"defect": "N on O's site", "site": ["O", "4e", 0.2125, 0.0917, 0.1298]}, "method": {"name": "HSE06 supercell at one k-point, with the atoms held where r²SCAN left them after a search in PBEsol, and corrected for its size", "program": "VASP 6.6.1, with our DFT code for the band gap and the permittivities, and pydefect 0.10.1 for the correction"}, "notes": ["Only the nearest neighbours are listed, so longer bonds may be left out.", "The remaining notes are on the crystal's structure and ground state.", "The gap in r²SCAN is typically 20 to 30% too narrow, by our tests."], "caution": "Some of these results are doubtful; see the notes after them.", "values": {"host_band_gap_eV": 5.62, "stable_charges": [0, -1], "transition_levels": [{"charges": "0/-1", "above_valence_band_eV": 0.99, "below_conduction_band_eV": 4.63}]}, "structure": {"cell": {"a": 6.942, "b": 6.622, "c": 13.954, "beta": 118.42}, "sites": [["Sr", "4e", 0.0188, 0.2457, 0.3935], ["Mg", "4e", 0.4797, 0.0065, 0.115], ["P", "4e", 0.2242, 0.2406, 0.7102], ["P", "4e", 0.2408, 0.7245, 0.9116], ["P", "4e", 0.4366, 0.5172, 0.1195], ["O", "4e", 0.2125, 0.0917, 0.1298], ["O", "4e", 0.2788, 0.55, 0.4502], ["N", "4e", 0.0142, 0.6997, 0.7992], ["N", "4e", 0.2295, 0.5822, 0.0029], ["N", "4e", 0.3243, 0.0239, 0.6971], ["N", "4e", 0.3911, 0.2046, 0.3381], ["N", "4e", 0.4478, 0.6889, 0.8898]], "relaxed_in": "r²SCAN", "starting_structure": "a calculated one from the Materials Project"}, "ground_state": {"method": "r²SCAN", "program": "our DFT code", "energy_above_hull_meV_per_atom": 0, "magnetic_order": "none"}, "notes_on_the_results": {"notes": ["Charges from +1 to −1 were calculated, in a supercell of 96 atoms whose images lie 9.6 Å apart. There, at one mean-value k-point, away from Γ, VASP relaxed ten defect structures with PBEsol, and then, with r²SCAN, the best at each charge that the defect held. A relaxation stops, often at its first step in the second functional, once it is predicted to gain under 4 meV more in the first or 8 meV in the second, and that gain is counted. One that runs out of steps may have up to 50 meV left. The size correction (after Kumagai and Oba) uses a static permittivity of 9.3 to 10.6 by axis. Of two sites it is on the one that is lowest at a charge of −1, by 0.30 eV in PBEsol. Its other charges were started only there, and on another site its levels may differ.", "VASP then ran HSE06 on two of the defect's structures and on the perfect cell, with the atoms held. Those are the states that were stable in r²SCAN or might become so, and the hybrid hasn't tested any other charge. The valence-band top is the perfect cell's highest level, moved by r²SCAN's step from its k-point to the true top, and the gap of 5.6 eV is HSE06's by our DFT code.", "As the Fermi level rises through the gap, the defect's charge goes from 0 to −1. (0/−1) lies 0.99 eV above the valence-band top and 4.63 eV below the conduction-band bottom. No positive state was found to be stable in the gap.", "Counting from the valence-band top, the study from r²SCAN's energies, in the same gap, has (0/−1) at 1.11 eV.", "At a charge of −1, it has 1 P at 1.56 Å and 1 Mg at 2.02 Å, where O had 1 P at 1.55 Å and 1 Mg at 2.04 Å. At a charge of 0, with one unpaired electron and 73% of the atoms' spin on one N, it has 1 P at 1.62 Å and 1 Mg at 2.11 Å, where O had 1 P at 1.55 Å and 1 Mg at 2.04 Å.", "HSE06 often makes so wide a gap too narrow, by a few tenths of an eV or, in the widest, by over 2 eV, so levels may lie further from one edge or both than is given, and one just inside the true gap may be missed."], "on_the_method": {"known_error": "This sort of defect wasn't checked systematically, but donors' levels deeper than 0.1 eV were 0.3 eV from measured ones on average, and anion vacancies' 0.5 eV."}}, "run_times": {"this_property": ["Our DFT code, r²SCAN single point (48 atoms, 18 k-points): 12 s on 16 vCPUs (Intel Xeon).", "Our DFT code, HSE06 single point with band energies (48 atoms, 8 k-points, bands at 1 k-point): 92 s on 16 vCPUs (AMD EPYC).", "Our DFT code, r²SCAN single point with band energies (48 atoms, 36 k-points, bands at 4 k-points): 18 s on 16 vCPUs (Intel Xeon).", "Our DFT code, r²SCAN DFPT Γ-point phonons, permittivity and Born charges with their ground state (48 atoms, 18 k-points, further k-points of its own for the field's response): 2.3 min on 16 vCPUs (AMD EPYC).", "pydefect, finite-size charge corrections, 11 runs: 2 to 3 s each on 4 vCPUs (AMD EPYC), summing to 23 s.", "Its runs, timed or not, include those on the perfect crystal, and the semilocal search for the defect's structures."]}}